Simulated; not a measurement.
{"formula": "HgAsP", "space_group": "R3m", "property": "quasiparticle band gap", "method": {"name": "G₀W₀ from r²SCAN, without phonons or spin–orbit coupling, but for the values that name the coupling", "program": "dft", "known_error": "In our tests on 16 semiconductors with heavy atoms, none an oxide, G₀W₀ from r²SCAN missed the measured band gap by 0.2 eV on average without spin–orbit coupling, and by 0.13 with it."}, "notes": ["For the gap with spin–orbit coupling, each band edge is moved as the coupling moves it in r²SCAN.", "The DFT code gives the quasiparticle levels, and our own scripts extrapolate them in plane waves and k-points and interpolate them onto a denser mesh of k-points.", "Coordinates of k are in the reciprocal axes of the conventional cell."], "values": {"band_gap_eV": 0.99, "gap_type": "indirect", "valence_top_at": "Γ", "conduction_bottom_at": "zone-boundary point k = (0, 0.5, 1)", "least_direct_gap_eV": 1.82, "least_direct_gap_at": "zone-boundary point k = (0, 0.5, 1)", "numerical_error_eV": 0.07, "quasiparticle_weight_at_valence_top": 0.76, "quasiparticle_weight_at_conduction_bottom": 0.78, "gap_between_the_same_states_in_r²SCAN_eV": 0.6, "gap_between_the_same_states_with_bare_exchange_eV": 4.9, "band_gap_with_spin_orbit_eV": 0.92, "least_direct_gap_with_spin_orbit_eV": 1.75}, "structure": {"cell": {"a": 3.414, "c": 22.035}, "sites": [["Hg", "3a", 0, 0, 0], ["As", "3a", 0, 0, 0.4755], ["P", "3a", 0, 0, 0.2016]], "relaxed_in": "r²SCAN+rVV10", "starting_structure": "a calculated one from the Alexandria database"}, "ground_state": {"method": "r²SCAN+rVV10", "program": "dft", "energy_above_hull_meV_per_atom": 62, "band_gap_eV": 0.56, "band_gap_with_spin_orbit_eV": 0.49, "magnetic_order": "none"}, "notes_on_the_results": {"notes": ["G₀W₀ starts from r²SCAN without rVV10, whose gap on this structure is 0.58 eV.", "In r²SCAN+rVV10 the conduction-band bottom lies elsewhere, at a point near k = (0.33, 0, 1.2). G₀W₀ puts the band there 0.08 eV above its own bottom.", "On 196 k-points, with the screening and the empty bands cut off at 100 eV, G₀W₀'s gap is an unconverged 0.86 eV. Extrapolating the mesh, from 128 and 196 points, changes that by +0.01 eV. Extrapolating the basis, by runs with harder PAW files and cutoffs of up to 400 eV on a coarser mesh, and by a remainder that is fitted to higher cutoffs in small cells, changes it by +0.12 eV. The numerical error is about ±0.07 eV, mostly from the basis."]}, "run_times": {"this_property": ["G₀W₀@r²SCAN quasiparticle energies with their ground state, 6 runs (3 atoms): from 6 s (16 k-points, 188 bands, 100 eV screening cutoff) to 63 s (16 k-points, 1,366 bands, 400 eV screening cutoff) on 4 vCPUs (AMD EPYC), summing to 2.5 min.", "r²SCAN+rVV10 single point with band energies, 2 runs (3 atoms, 432 k-points): 6 s (bands at 34 k-points) and 6 s (bands at 1 k-point) on 4 vCPUs (AMD EPYC).", "r²SCAN single point, 2 runs (3 atoms): 4 s (121 k-points) and 6 s (578 k-points) on 4 vCPUs (AMD EPYC).", "r²SCAN single point with band energies, 2 runs (3 atoms, 432 k-points): 7 s (bands at 67 k-points) and 9 s (bands at 181 k-points) on 4 vCPUs (AMD EPYC).", "r²SCAN+SOC single point with band energies (3 atoms, 256 k-points, with a search for the band edges over many further k-points): 13 s on 4 vCPUs (AMD EPYC).", "r²SCAN single point with band energies (3 atoms, 432 k-points, bands at 1 k-point): 6 s on 4 vCPUs (AMD EPYC).", "Together these used 14 vCPU-minutes."]}}